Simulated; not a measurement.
{"series": "Core levels after a step on several surfaces: SiH₃(NSi₂H₆) binds at X–H and loses H as H₂", "what_changes": "the surface", "about": "These values are gathered from the members' own records, and the series may have further members that aren't given here. A pair of members is compared in the methods that have both. The methods disagree on it if two put it in opposite orders, each by more than any stated margin, and it's otherwise too close to tell if one is within that margin. Signs are counted likewise. A percentage is null where the mean size is within the margin. Agreement between methods doesn't show that they're right.", "quantities": [{"quantity": "Si 2p3/2 binding energy from the clean face's vacuum level, in eV", "methods_and_checks": ["Plane-wave PAW DFT in VASP 6.6.1, as the difference of total energies with and without a core hole, corrected on a surface for the hole's periodic images. Each functional takes the same structure, which r²SCAN+rVV10 in our DFT code relaxed, mostly from a learned potential's proposal. Each element's binding energies are tied to one measured line, so the functionals' agreement on their size shows little, and it's their changes between members that test them. The runs have a frozen core, and on our test molecules r²SCAN's 2p shifts of Al, Si, P and S were on average 6 to 7% larger than all-electron PySCF's, by up to 0.6 eV, and some metals' were off by as large a share or more. A small shift whose initial- and final-state parts nearly cancel can be off by a larger one. A member with unlike atoms of an element gives the sort that its note names. Unless the quantity names an element, that atom can be of another element from one member to the next, as the one that binds comes first. Outside metals each face has its own zero, its vacuum level, so a change of binding energy between faces includes that of their potentials, and spectra wouldn't show it as it stands. Members can differ in their site and coverage, and their own records have the known errors."], "members": [{"member": "amorphous SiO₂ with 4.1 OH per nm²", "note": "2p3/2 of Si in H8NSi3, bonded to 2 H and N, and to O of the surface; its sort is unchecked against measurements", "r²SCAN": 107.5, "HSE06": 107.51, "PBEsol": 107.35}, {"member": "β-Si₃N₄(0001) with 6.0 NH₂ and 6.0 NH per nm²", "note": "2p3/2 of Si in H8NSi3, bonded to 2 H and N, and to N of the surface; its sort is unchecked against measurements", "r²SCAN": 105.37, "HSE06": 105.39, "PBEsol": 105.26}], "agreement": {"margin": 0.1, "all methods": {"on_each_member's_sign": {"agree": 2, "disagree": 0}, "on_each_pair's_order": {"agree": 1, "disagree": 0}}, "HSE06 against r²SCAN": {"on_each_member's_sign": {"agree": 2, "disagree": 0}, "on_each_pair's_order": {"agree": 1, "disagree": 0}, "mean_difference": 0.015, "mean_absolute_difference_as_percent_of_the_mean_size": 0.0, "mean_absolute_difference_in_changes_between_members_as_percent_of_their_mean_size": 0.5}, "PBEsol against r²SCAN": {"on_each_member's_sign": {"agree": 2, "disagree": 0}, "on_each_pair's_order": {"agree": 1, "disagree": 0}, "mean_difference": -0.13, "mean_absolute_difference_as_percent_of_the_mean_size": 0.1, "mean_absolute_difference_in_changes_between_members_as_percent_of_their_mean_size": 1.9}}}, {"quantity": "N 1s binding energy from the clean face's vacuum level, in eV", "methods_and_checks": ["Plane-wave PAW DFT in VASP 6.6.1, as the difference of total energies with and without a core hole, corrected on a surface for the hole's periodic images. Each functional takes the same structure, which r²SCAN+rVV10 in our DFT code relaxed, mostly from a learned potential's proposal. Each element's binding energies are tied to one measured line, so the functionals' agreement on their size shows little, and it's their changes between members that test them. The runs have a frozen core, and on our test molecules r²SCAN's 2p shifts of Al, Si, P and S were on average 6 to 7% larger than all-electron PySCF's, by up to 0.6 eV, and some metals' were off by as large a share or more. A small shift whose initial- and final-state parts nearly cancel can be off by a larger one. A member with unlike atoms of an element gives the sort that its note names. Unless the quantity names an element, that atom can be of another element from one member to the next, as the one that binds comes first. Outside metals each face has its own zero, its vacuum level, so a change of binding energy between faces includes that of their potentials, and spectra wouldn't show it as it stands. Members can differ in their site and coverage, and their own records have the known errors."], "members": [{"member": "amorphous SiO₂ with 4.1 OH per nm²", "note": "1s of N in H8NSi3, bonded to 3 Si; its sort is unchecked against measurements", "r²SCAN": 403.6, "HSE06": 403.62, "PBEsol": 403.69}, {"member": "β-Si₃N₄(0001) with 6.0 NH₂ and 6.0 NH per nm²", "note": "1s of N in H8NSi3, bonded to 3 Si; its sort is unchecked against measurements", "r²SCAN": 402.26, "HSE06": 402.27, "PBEsol": 402.35}], "agreement": {"margin": 0.1, "all methods": {"on_each_member's_sign": {"agree": 2, "disagree": 0}, "on_each_pair's_order": {"agree": 1, "disagree": 0}}, "HSE06 against r²SCAN": {"on_each_member's_sign": {"agree": 2, "disagree": 0}, "on_each_pair's_order": {"agree": 1, "disagree": 0}, "mean_difference": 0.015, "mean_absolute_difference_as_percent_of_the_mean_size": 0.0, "mean_absolute_difference_in_changes_between_members_as_percent_of_their_mean_size": 0.7}, "PBEsol against r²SCAN": {"on_each_member's_sign": {"agree": 2, "disagree": 0}, "on_each_pair's_order": {"agree": 1, "disagree": 0}, "mean_difference": 0.09, "mean_absolute_difference_as_percent_of_the_mean_size": 0.0, "mean_absolute_difference_in_changes_between_members_as_percent_of_their_mean_size": 0.0}}}, {"quantity": "shift from the substrate's own line, of a surface atom that the species has changed, in eV", "methods_and_checks": ["Plane-wave PAW DFT in VASP 6.6.1, as the difference of total energies with and without a core hole, corrected on a surface for the hole's periodic images. Each functional takes the same structure, which r²SCAN+rVV10 in our DFT code relaxed, mostly from a learned potential's proposal. Each element's binding energies are tied to one measured line, so the functionals' agreement on their size shows little, and it's their changes between members that test them. The runs have a frozen core, and on our test molecules r²SCAN's 2p shifts of Al, Si, P and S were on average 6 to 7% larger than all-electron PySCF's, by up to 0.6 eV, and some metals' were off by as large a share or more. A small shift whose initial- and final-state parts nearly cancel can be off by a larger one. A member with unlike atoms of an element gives the sort that its note names. Unless the quantity names an element, that atom can be of another element from one member to the next, as the one that binds comes first. Outside metals each face has its own zero, its vacuum level, so a change of binding energy between faces includes that of their potentials, and spectra wouldn't show it as it stands. Members can differ in their site and coverage, and their own records have the known errors."], "members": [{"member": "amorphous SiO₂ with 4.1 OH per nm²", "note": "1s of surface O bonded to Si, and to Si of the species; its sort is unchecked against measurements", "r²SCAN": -0.2, "HSE06": -0.23, "PBEsol": -0.18}, {"member": "β-Si₃N₄(0001) with 6.0 NH₂ and 6.0 NH per nm²", "note": "1s of surface N bonded to H and Si, and to Si of the species; its sort is unchecked against measurements", "r²SCAN": 1.04, "HSE06": 1.01, "PBEsol": 0.97}], "agreement": {"margin": 0.1, "all methods": {"on_each_member's_sign": {"agree": 2, "disagree": 0}, "on_each_pair's_order": {"agree": 1, "disagree": 0}}, "HSE06 against r²SCAN": {"on_each_member's_sign": {"agree": 2, "disagree": 0}, "on_each_pair's_order": {"agree": 1, "disagree": 0}, "mean_difference": -0.03, "mean_absolute_difference_as_percent_of_the_mean_size": 4.8, "mean_absolute_difference_in_changes_between_members_as_percent_of_their_mean_size": 0.0}, "PBEsol against r²SCAN": {"on_each_member's_sign": {"agree": 2, "disagree": 0}, "on_each_pair's_order": {"agree": 1, "disagree": 0}, "mean_difference": -0.025, "mean_absolute_difference_as_percent_of_the_mean_size": 7.3, "mean_absolute_difference_in_changes_between_members_as_percent_of_their_mean_size": 7.3}}}]}